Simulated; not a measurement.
{"property": "XPS core-level shifts at a defect", "host": "α-quartz SiO₂", "formula": "SiO2", "space_group": "P3_221", "defect": "a vacancy of Si", "symbol": "v_Si(0)", "charge": 0, "series": ["Core-level shifts of the host's atoms around native defects in α-quartz SiO₂"], "method": "Every value is calculated by DFT, and not measured, in the plane-wave PAW program VASP 6.6.1. The cell has 144 sites, on a lattice from r²SCAN in our DFT code, with one mean-value k-point, a cutoff of 410 eV and the PAW files O and Si_GW. The start is the lowest state of this charge in an earlier search of many sites, shapes and spins, in r²SCAN and HSE06. Its relaxation is in the meta-GGA r²SCAN, as a closed shell. That state's bonds, charges and core levels are used to choose at most three atoms, within 5.5 Å of the defect. On that structure, r²SCAN, the screened hybrid HSE06 and the GGA PBEsol give each one's binding energy as the difference of two total energies (ΔSCF), without and with a whole core hole. Its electron leaves the cell, the valence electrons relax, and the atoms and the other core electrons are held. The hole has no spin, and there is no spin–orbit coupling. Such an energy holds a constant of the PAW file, so only its shift is given, from a reference in the same supercell. Our own code aligns each cell with the perfect one by its far atoms' core levels, and takes out the potential of a charged defect's images, as Kumagai and Oba's point charges (Phys. Rev. B 89, 195205) in the crystal's calculated static permittivity. Bader charges are from critic2, with the smooth valence density summed in the whole density's basins, so they can differ from all-electron ones. The warm-ups start from neutral atoms' density, which in a charged cell draws a harmless warning from VASP's mixer (BRMIX).", "definitions": "A positive shift is to a higher binding energy. It's that between two peaks of one sample, with one Fermi level, in the limit of few defects. A defect that moves the Fermi level also moves all the peaks together, which isn't counted. A charged defect's own potential is counted, with no screening by free carriers or by a nearby defect of the other sign. The initial-state part is from the Kohn–Sham core level in the ground state, and the screening part is the rest, which is negative where the electrons screen the hole better than at the reference. The final state is the one that an SCF with a closed shell reached, and there are no satellites, widths or intensities. Few atoms lie beside a dilute defect, so a shift doesn't show that its peak could be seen. A small v is a vacancy.", "lab_check": "This method missed its lab check, whose mark was a mean miss of 25%. On 36 shifts of a host's atom with one or two known bonds changed, r²SCAN's mean miss was 0.63 eV, or 56% of the measured shifts' mean size (59% in HSE06 and 52% in PBEsol). Of the 34 that were measured at 0.3 eV or more, it gave 33 the right sign and 1 almost no shift, but it gave the smaller shift of Si–H in silicon the wrong sign. All are lines of O, C, Si, Ge or As, so no metal's line was checked, and none was measured at a lone defect in a bulk crystal. They are of the same bond at a surface, at an interface or in a film, where its strain, screening and charge differ. Our shift was too large in 13 of the 14 where our defect was charged (mostly O–H), and too small in 15 of the 22 where it was neutral. On 6 shifts between two forms of a guest, mostly in heavily doped or implanted samples, r²SCAN's mean miss was 2.55 eV (89%), with every sign right. Most of that miss is from two shifts in SiO₂ between forms of opposite charge, which it made about 2.5 times too large.", "known_error": "In our tests in r²SCAN, a cell about twice as large moved 35 shifts at 16 charged defects by a mean 0.02 eV (1.5% of their mean size) and at most 0.08, and 12 shifts at 6 neutral ones by a mean 0.04 eV (6%) and at most 0.15, at a deep defect in silicon. A cutoff of 600 eV with harder PAW files for the light elements moved 20 shifts by a mean 0.01 eV (0.7%). Like atoms' core levels in the perfect cells differ by up to 0.04 eV, and mostly by under 0.01, so a shift of under 0.1 eV means little. Searching 61 defects again, with three times the random moves, found a lower state at 7 of their 183 stable charges (4%).", "notes": ["In our tests on a few gas molecules, the frozen core of this PAW file for Si made Si 2p shifts about 10% larger than all-electron ΔSCF's in PySCF with bonds to F or Cl, and about 20% with bonds to O."], "lines": [{"line": "O 1s", "atom": "O1", "which": "part of the defect itself, on no site of O's own or sharing one", "neighbours_in_r²SCAN": "2 O at 1.45 to 1.46 Å", "Bader_charge_in_r²SCAN_e": -0.04, "against": "the line of O in the perfect crystal", "note": "With the hole the lowest empty level lies only 0.17 eV in r²SCAN and 0.11 eV in PBEsol above the highest filled one, at this k-point, and the far atoms feel only part of the charge that they do of a hole in the perfect crystal (73% in PBEsol). So some charge may have fallen towards that hole, or another final state may lie close by, and this shift is less sure.", "shift_eV": {"r²SCAN": 2.92, "HSE06": 3.14, "PBEsol": 2.84}, "agreement_between_methods": "The three methods agree on the sign. They span 0.30 eV, or 10% of their mean size.", "parts_in_r²SCAN_eV": {"initial_state": 3.68, "screening": -0.76}, "alignment_and_images_included_in_r²SCAN_eV": -0.08, "reference_sites_in_r²SCAN": [{"neighbours": "2 Si at 1.61 to 1.62 Å", "Bader_charge_e": -1.62}]}, {"line": "Si 2p", "atom": "Si3", "which": "of the Si at and around the defect, the one with the largest initial-state shift, which is on or near a site of its own, 1.4 Å from the nearest part of the defect", "neighbours_in_r²SCAN": "4 O at 1.61 to 1.68 Å", "Bader_charge_in_r²SCAN_e": 3.22, "against": "the line of Si in the perfect crystal", "shift_eV": {"r²SCAN": 0.46, "HSE06": 0.48, "PBEsol": 0.44}, "agreement_between_methods": "The three methods agree on the sign. They span 0.04 eV, or 9% of their mean size.", "parts_in_r²SCAN_eV": {"initial_state": 0.55, "screening": -0.09}, "alignment_and_images_included_in_r²SCAN_eV": -0.08, "reference_sites_in_r²SCAN": [{"neighbours": "4 O at 1.61 to 1.62 Å", "Bader_charge_e": 3.23}]}, {"line": "O 1s", "atom": "O9", "which": "of the O at and around the defect, the one with the largest negative initial-state shift, which is on or near a site of its own, 2.5 Å from the nearest part of the defect", "neighbours_in_r²SCAN": "2 Si at 1.59 Å", "Bader_charge_in_r²SCAN_e": -1.62, "against": "the line of O in the perfect crystal", "shift_eV": {"r²SCAN": -0.25, "HSE06": -0.25, "PBEsol": -0.23}, "agreement_between_methods": "The three methods agree on the sign. They span 0.02 eV, or 8% of their mean size.", "parts_in_r²SCAN_eV": {"initial_state": -0.31, "screening": 0.06}, "alignment_and_images_included_in_r²SCAN_eV": -0.08, "reference_sites_in_r²SCAN": [{"neighbours": "2 Si at 1.61 to 1.62 Å", "Bader_charge_e": -1.62}]}], "structure_in_r²SCAN": {"shape": "One O lies between the sites, with 2 O at 1.45 to 1.46 Å. One O lies between the sites, with 2 Si at 1.68 to 1.69 Å. A 2-fold site of O is empty, 2.76 Å from the O and 1.75 Å from the O. A 4-fold site of Si is empty, 1.31 Å from the O and 1.67 Å from the O. A 2-fold site of O is empty, 2.34 Å from the O and 1.32 Å from the O. Those two atoms are 2.90 Å apart.", "largest_force_eV_per_Å": 0.03, "triplet_above_the_closed_shell_at_this_structure_and_k_point_eV": 3.08, "nearest_and_most_shifted_atoms": {"columns": "atom, x, y and z (Å from the defect's middle), Bader charge (e), and initial-state shift (eV; O 1s and Si 2p) from its own site in the perfect crystal, or for one of the defect's own atoms from its reference", "rows": ["O1 -1.175 1.166 0.431 -0.04 +3.68", "O2 1.001 -0.690 -0.082 -1.59 +0.04", "Si3 1.877 -0.500 1.338 +3.22 +0.55", "O4 -1.431 -0.081 1.131 -0.78 +1.65", "O5 -1.352 0.876 -0.989 -0.81 +1.42", "Si6 0.958 -1.820 -1.331 +3.22 +0.49", "O7 -0.321 -2.586 -2.115 -1.60 +0.07", "O8 1.973 0.882 2.279 -1.61 +0.22", "O9 1.806 -3.001 -0.679 -1.62 -0.31", "Si10 -2.947 0.048 1.841 +3.21 +0.23", "O11 1.760 -1.240 -2.601 -1.61 -0.16", "O12 1.389 -1.648 2.355 -1.61 -0.02", "O13 3.433 -0.777 0.957 -1.61 -0.13", "Si14 -2.069 2.078 -1.917 +3.21 +0.28", "O15 -3.934 0.521 0.668 -1.61 +0.09", "O16 -1.033 2.865 2.719 -1.61 +0.03", "Si17 2.841 1.867 3.287 +3.23 +0.47", "Si18 -0.500 -3.768 -3.275 +3.22 +0.48", "O19 -3.352 -1.409 2.419 -1.61 +0.33"]}, "primitive_cell_Å": ["4.9192 0.0000 0.0000", "-2.4596 4.2602 0.0000", "0.0000 0.0000 5.4160"], "supercell_matrix": [[-2, 1, 0], [-2, -3, 0], [2, 1, 2]], "nearest_image_Å": 13}, "run_times": ["r²SCAN relaxation in VASP, with core levels and a triplet's single point (143 atoms): 2,761 s on 16 vCPUs (Intel Xeon).", "r²SCAN relaxation of the perfect cell in VASP, with core levels and Bader charges (144 atoms): 271 s on 16 vCPUs (Intel Xeon).", "r²SCAN single point in VASP, and its Bader charges in critic2, 2 runs (143 to 144 atoms): 191 to 209 s each on 16 vCPUs (AMD EPYC, Intel Xeon).", "r²SCAN single points without a core hole and with each, in VASP, from a semilocal warm-up, 3 runs (143 to 144 atoms): 248 to 877 s each on 16 vCPUs (AMD EPYC, Intel Xeon).", "HSE06 single point without a core hole, in VASP, from a semilocal warm-up, 2 runs (143 to 144 atoms): 606 to 608 s each on 16 vCPUs (AMD EPYC, Intel Xeon).", "HSE06 single point with a core hole, in VASP, from a semilocal warm-up, 5 runs (143 to 144 atoms): 840 to 1,044 s each on 16 vCPUs (AMD EPYC, Intel Xeon).", "PBEsol single points without a core hole and with each, in VASP, from a semilocal warm-up, 3 runs (143 to 144 atoms): 152 to 497 s each on 16 vCPUs (AMD EPYC).", "PBEsol single point without a core hole, in VASP, from a semilocal warm-up (144 atoms): 74 s on 16 vCPUs (Intel Xeon)."]}